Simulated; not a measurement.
{"formula": "NiTi6N4", "space_group": "Cmcm", "property": "band gap", "method": {"name": "HSE06, without phonons or spin–orbit coupling", "program": "dft", "known_error": "In our tests HSE06 closed several narrow gaps, of up to 0.3 eV, and an optical one of 0.75 eV. A zero can also be false where the real crystal has a lower symmetry."}, "notes": ["The calculation keeps the crystal's symmetry, so it could miss a gap that needs orbitals or charges to order, or atoms to pair."], "structure": {"cell": {"a": 3.015, "b": 10.124, "c": 15.743}, "sites": [["Ni", "4c", 0, 0.1607, 0.25], ["Ti", "4a", 0, 0, 0], ["Ti", "4c", 0, 0.8472, 0.25], ["Ti", "8f", 0, 0.2766, 0.0795], ["Ti", "8f", 0, 0.4611, 0.6526], ["N", "8f", 0, 0.0926, 0.6216], ["N", "8f", 0, 0.363, 0.5401]], "relaxed_in": "r²SCAN", "starting_structure": "a calculated one from the Alexandria database"}, "values": {"band_gap_eV": 0.0}, "ground_state": {"method": "r²SCAN", "program": "dft", "energy_above_hull_meV_per_atom": 2, "band_gap_eV": 0.0, "magnetic_order": "none"}, "run_times": {"this_property": ["HSE06 single point with band energies (22 atoms, 96 k-points, bands at 9 k-points): 6.0 min on 16 vCPUs (AMD EPYC).", "HSE06 single point (22 atoms, 96 k-points): 3.1 min on 16 vCPUs (AMD EPYC).", "Together these used 2.4 vCPU-hours."]}}